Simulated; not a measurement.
{"formula": "Ba2In5Ge3", "space_group": "P-4m2", "property": "plasma frequency and Fermi velocity", "method": {"name": "r²SCAN", "program": "The DFT code and BoltzTraP2 26.3.1", "known_error": "In our tests on 28 metals, its plasma frequencies missed the measured ones by 13% in the median and were mostly too high, most of all in the magnets Fe and FeSn, at 1.7 and 2.6 times the measured."}, "notes": ["BoltzTraP2 interpolated the bands from 495 irreducible k-points. The sums over the Fermi surface are at 300 K, without spin–orbit coupling. The plasma frequency is Drude's, unscreened. All electrons are taken to have one mean free path λ, which isn't calculated. Correlations that make electrons heavier are left out."], "values": {"plasma_frequency_eV": 4.1, "rms_fermi_velocity_1e5_m_per_s": 7.52, "resistivity_times_mean_free_path_1e-16_ohm_m2": 23.9, "lowest_plasma_frequency_eV": 0.99, "highest_plasma_frequency_eV": 4.97, "resistivity_times_mean_free_path_along_best_axis_1e-16_ohm_m2": 16.4, "resistivity_times_mean_free_path_along_worst_axis_1e-16_ohm_m2": 240}, "structure": {"cell": {"a": 5.077, "c": 10.798}, "sites": [["Ba", "2g", 0, 0.5, 0.2612], ["In", "1a", 0, 0, 0], ["In", "1b", 0.5, 0.5, 0], ["In", "1c", 0.5, 0.5, 0.5], ["In", "2g", 0, 0.5, 0.8565], ["Ge", "1d", 0, 0, 0.5], ["Ge", "2g", 0, 0.5, 0.6038]], "relaxed_in": "r²SCAN", "starting_structure": "a calculated one from the Alexandria database"}, "ground_state": {"method": "r²SCAN", "program": "dft", "energy_above_hull_meV_per_atom": 67, "magnetic_order": "none"}, "notes_on_the_results": {"notes": ["The plasma frequency is 4.97 eV in the ab plane and 0.99 along c, with a root mean square of 4.10. On their own k-mesh, these sums have 0.32 states per eV and atom at the Fermi level.", "The resistivity times λ is 16.4 × 10⁻¹⁶ Ω m² in the ab plane and 240 along c, with a harmonic mean of 23.9."]}, "run_times": {"this_property": ["r²SCAN single point with band energies (10 atoms, 192 k-points, bands at 40 k-points): 34 s on 4 vCPUs (AMD EPYC).", "r²SCAN single point with band energies, 6 runs (10 atoms, 192 k-points): from 13 s (bands at 84 k-points) to 28 s (bands at 320 k-points) on 16 vCPUs (AMD EPYC), summing to 2.2 min.", "BoltzTraP2, band interpolation and Boltzmann transport, 4 runs (10 atoms, 4 bands): from 4 s (40 irreducible k-points) to 5 s (495 irreducible k-points) on 4 vCPUs (Intel Xeon), summing to 18 s.", "Together these used 39 vCPU-minutes."]}}